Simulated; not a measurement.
{"formula": "Ge4Se3S", "space_group": "P-1", "property": "point defect", "of": {"defect": "Ge vacancy", "site": ["Ge", "2i", 0.244, 0.8698, 0.3799]}, "method": {"name": "r²SCAN+rVV10 supercell at one k-point, searched from several starting structures in PBEsol, corrected for its size, and set against HSE06's band edges", "program": "VASP 6.6.1, with our DFT code for the band edges and the permittivity, and pydefect 0.10.1 for the correction", "known_error": "This sort of defect wasn't checked systematically, but donors' levels deeper than 0.1 eV were 0.4 eV from measured ones on average, and anion vacancies' 0.6 eV, and localised holes were up to 0.8 eV too deep; formation energies were 0.5 eV off for Schottky and Frenkel pairs, nearly all in halides, and a like calculation of neutral oxygen vacancies was 0.8 eV off."}, "notes": ["At a charge of 0 or above, the vacancy's holes can bond the anions around it in many ways. So further starting structures brought those anions together, or moved one towards the empty site. The most promising new structures, if any, were also relaxed in r²SCAN+rVV10, and count where it finds them clearly lower. A still lower one isn't ruled out.", "Only the nearest neighbours are listed, so longer bonds may be left out. An element's sites are numbered in the order in which the structure lists them.", "The remaining notes are on the crystal's structure and ground state.", "The gap in r²SCAN+rVV10 is typically 20 to 30% too narrow, by our tests."], "caution": "Some of these results are doubtful; see the notes after them.", "values": {"host_band_gap_eV": 1.45, "stable_charges": null, "transition_levels": [{"charges": "0/-1", "above_valence_band_eV": null, "below_conduction_band_eV": null}, {"charges": "-1/-2", "above_valence_band_eV": null, "below_conduction_band_eV": null}], "formation_energy_with_fermi_level_at_valence_band_top_eV": {"+2": 1.67, "+1": 2.26, "0": 1.5, "-1": null, "-2": 1.82}, "formation_energy_with_fermi_level_in_mid_gap_eV": null, "growth_for_these_energies": {"favours_the_defect": "most", "chemical_potentials_from_elements_at_0_K_eV": {"Ge": 0.0}, "in_equilibrium_with": ["the phases into which the crystal would decompose, in its place", "elemental Ge"]}, "unpaired_electrons": {"0": 0, "-1": 1, "-2": 0}}, "structure": {"cell": {"a": 5.877, "b": 5.877, "c": 11.481, "alpha": 101.78, "beta": 102.24, "gamma": 100.62}, "sites": [["Ge", "2i", 0.1279, 0.2457, 0.1247], ["Ge", "2i", 0.2415, 0.6162, 0.6207], ["Ge", "2i", 0.244, 0.8698, 0.3799], ["Ge", "2i", 0.3624, 0.255, 0.8678], ["Se", "2i", 0.2074, 0.6968, 0.1511], ["Se", "2i", 0.2975, 0.8065, 0.8499], ["Se", "2i", 0.3034, 0.2988, 0.3547], ["S", "2i", 0.1889, 0.2113, 0.6501]], "relaxed_in": "r²SCAN+rVV10", "starting_structure": "an ordered model of a disordered alloy, made by putting other elements into a structure from the Materials Project or the Crystallography Open Database and relaxing it with the learned potential PET-OMat"}, "ground_state": {"method": "r²SCAN+rVV10", "program": "our DFT code", "energy_above_hull_meV_per_atom": 31, "magnetic_order": "none"}, "notes_on_the_results": {"notes": ["Charges from +2 to −2 were calculated, in a supercell of 64 atoms whose images lie 11.8 Å apart. There, at one mean-value k-point, away from Γ, VASP relaxed 81 defect structures with PBEsol, and then, with r²SCAN+rVV10, the best at each charge that the defect held. A relaxation stops, often at its first step in the second functional, once it is predicted to gain under 4 meV more in the first or 8 meV in the second, and that gain is counted. One that runs out of steps may have up to 50 meV left. The size correction (after Kumagai and Oba) uses a static permittivity of 17 to 22 by axis. Each of three sites of Ge had its own search through the charges. The numbers here are for the site Ge3, on which the defect costs least in r²SCAN+rVV10, to within 0.1 eV, in mid-gap. Of the four sites that Ge has, only three were calculated.", "Aligned by the mean electrostatic potential, HSE06's valence-band top lies 0.15 eV below r²SCAN+rVV10's, and its conduction-band bottom 0.21 eV above r²SCAN+rVV10's, whose gap is 1.10 eV with the supercell's settings. Unless it is said below, a deep level stays put while those edges move, so its depth changes by that edge's shift.", "With r²SCAN+rVV10, VASP also ran the states that are stable or nearly so in a larger supercell, of 144 atoms whose images lie 15.6 Å apart, but at a charge of −1, a carrier that was held in the first cell didn't stay localised there. So they all keep the first cell's energies, of which that state's is less sure than usual. In the larger cell the trapped hole spread out. So it isn't settled that the hole traps itself, and its trapped structure may come from the first cell's small size.", "The charges' crossing (0/−2) lies 0.16 eV above the valence-band top. No positive state was found to be stable in the gap (though the crossing (+2/0) lies only 0.08 eV inside the valence band).", "At a charge of −2, its nearest S (at first 2.44 Å away) moves about 0.15 Å outwards, and its 2 nearest Se (at first 2.56 Å away) move by under 0.05 Å on average. At a charge of 0, its nearest S (at first 2.44 Å away) moves about 0.25 Å outwards, and its 2 nearest Se (at first 2.56 Å away) move about 0.4 Å inwards, and two Se have formed a bond of 2.63 Å. At a charge of −1 the defect has the localised hole. 22% of its orbital is on one Se, with 13% on another Se and 8% on one Ge nearby. The first Se's 2 bonds to Ge, of 2.50 Å, change by between −0.02 and +0.01 Å.", "At a charge of +2 it or the atoms near it can rearrange, but the best such structure that was found misses being stable by 0.17 eV where it comes nearest: one Se atom nearby moves 2.3 Å, into the empty site, and then has 1 S at 2.22 Å and 1 Se at 2.42 Å.", "These energies put the crystal 31 meV per atom above its competing phases of other formulas, so it is taken as level with them, which narrows the chemical potentials' range or fixes them.", "The following capture's numbers are only for information, and aren't settled, since the energy of one of its two charges isn't. At a charge of −1 the defect can capture an electron from the conduction-band bottom, which frees 1.17 eV. The atoms then move, by 5.1 amu^½ Å in mass-weighted distance, and give 0.25 eV to phonons, so the emission peaks at 0.92 eV. Of that relaxation, 0.09 eV is the correction for the cell's size, mostly for the ions' polarisation beyond it. The motion and its forces are only those within the cell. By the forces that set off that motion, the phonons' mean energy is 15 meV, and so the Huang–Rhys factor is 17. That makes the band 0.14 eV wide at half its height in the cold, and 0.27 eV at 300 K. The two states' parabolas cross 0.84 eV up, which is the classical barrier to capture without light. Any error in HSE06's gap passes into these energies.", "The levels on the other sites are only for information, and are from r²SCAN+rVV10's energies, counted from HSE06's valence-band top. On Ge2 it costs 0.03 eV more in mid-gap, and has (0/−2) unsettled at 0.19 eV. On Ge1 it costs 0.08 eV more in mid-gap, and has (0/−2) unsettled at 0.23 eV. Another site is within 0.1 eV of the cheapest somewhere in the gap, and its deepest level may differ from the reported site's by over 0.25 eV, so the real crystal may have both sites' levels. So a lower state on another site may have been missed.", "At a charge of −1 the hole was trapped only in the first supercell, so it may be shallow, and that charge's energy and levels aren't settled. That charge may be the lowest in mid-gap, so the energy there isn't settled.", "These numbers aren't settled, and are only for information. The charges that came out stable are 0, −1 and −2. With the Fermi level at the valence-band top, the formation energy came out at 1.54 eV at a charge of −1. A localised carrier's energy is from an orbital of the distorted cell without it, and moves with its band edge from r²SCAN to HSE06. Counted from the valence-band top, the runs put the level (0/−1) at 0.03 eV and the level (−1/−2) at 0.28 eV. In mid-gap the formation energy came out at 0.37 eV.", "With the Fermi level less than 0.54 eV below the conduction-band bottom its energy is below zero, so it would form until it had pushed the Fermi level back."]}, "run_times": {"this_property": ["Our DFT code, r²SCAN single point (16 atoms, 32 k-points): 13 s on 4 vCPUs (AMD EPYC).", "Our DFT code, r²SCAN single point (16 atoms, 140 k-points): 18 s on 16 vCPUs (AMD EPYC).", "Our DFT code, r²SCAN single point with band energies, 3 runs (16 atoms): from 8 s (60 k-points, bands at 4 k-points) to 20 s (32 k-points, bands at 133 k-points) on 16 vCPUs (AMD EPYC), summing to 41 s.", "Our DFT code, r²SCAN single point with band energies (16 atoms, 32 k-points, bands at 15 k-points): 17 s on 4 vCPUs (AMD EPYC).", "Our DFT code, HSE06 single point with band energies (16 atoms, 60 k-points, bands at 9 k-points): 6.8 min on 32 vCPUs (AMD EPYC).", "Our DFT code, r²SCAN DFPT Γ-point phonons, permittivity and Born charges with their ground state (16 atoms, 84 k-points, 216-point k-mesh for the density and further k-points of its own for the field's response): 7.6 min on 16 vCPUs (AMD EPYC).", "pydefect, finite-size charge corrections, 78 runs: 2 to 5 s each on 4 vCPUs (AMD EPYC), summing to 3.8 min.", "Its runs, timed or not, include those on the perfect crystal, and any on an element, but not those behind its hull of competing phases."]}}